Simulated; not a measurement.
{"formula": "EuZnOSe", "space_group": "P6_3mc", "property": "band gap", "method": {"name": "HSE06, without phonons or spin–orbit coupling", "program": "our DFT code", "known_error": "In our tests on three rock-salt chalcogenides of divalent europium, HSE06's gap was 1 to 1.5 eV narrower than the measured one, and we have no test on its other compounds."}, "notes": ["The least direct gap is taken within one spin.", "With divalent europium this gap depends on the code: VASP's is usually about 0.3 eV narrower than our DFT code's.", "HSE06's band edges were sought on its k-mesh, at points where the ground state's bands lie at or near their edges, and where its own levels pointed to a narrower gap. So a place that symmetry doesn't fix is usually taken from those bands, and is only rough.", "HSE06 with spin–orbit coupling isn't set up here for magnets.", "Coordinates of k are in the reciprocal axes of the conventional cell.", "The remaining notes are on the crystal's structure and ground state.", "r²SCAN can make the volume of a compound of divalent Eu 5% too small.", "r²SCAN can choose the wrong magnetic order in a metal."], "caution": "The crystal's structure or ground state is in some doubt; see the notes after the results.", "values": {"band_gap_eV": 1.03, "gap_type": "indirect", "valence_top_at": "near k = (0.31, 0.31, 0)", "conduction_bottom_at": "Γ", "least_direct_gap_eV": 1.28, "least_direct_gap_at": "Γ", "band_gap_with_spin_orbit_eV": null}, "structure": {"cell": {"a": 3.985, "c": 11.709}, "sites": [["Eu", "2b", "1/3", "2/3", 0], ["Zn", "2a", 0, 0, 0.2191], ["O", "2a", 0, 0, 0.0565], ["Se", "2b", "1/3", "2/3", 0.2987]], "relaxed_in": "r²SCAN", "starting_structure": "a calculated one from the Open Quantum Materials Database"}, "ground_state": {"method": "r²SCAN", "program": "our DFT code", "energy_above_hull_meV_per_atom": 20, "band_gap_eV": 0.0, "magnetic_order": "ferromagnetic", "kind_of_order_is_decided_in_this_method": false}, "notes_on_the_results": {"notes": ["Both edges belong to the majority spin.", "The structure was relaxed as a metal's, since r²SCAN leaves it no gap.", "The remaining notes are on the crystal's structure and ground state.", "The magnetic order is undecided, since the lowest states are too close to rank with confidence.", "r²SCAN puts europium's filled 4f states too high, which often closes a gap, and then makes its magnetic order unreliable. In that functional the crystal's electrons nearly fill whole bands, so the real one may well be a semiconductor."]}, "run_times": {"this_property": ["Our DFT code, HSE06 single point with band energies (8 atoms, 147 k-points, bands at 6 k-points, spin-polarised): 76 s on 16 vCPUs (Intel Xeon)."]}}